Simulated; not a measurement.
{"material": "amorphous SiO₂/largely crystalline HfO₂ with an oxide layer of 75% Bi and 25% La", "family": "dipole layers between amorphous silica and largely crystalline hafnia", "design": {"dopant": "La", "codopant": "Bi", "share": 75}, "added_cations_1e14_per_cm2": {"Bi": 5.44, "La": 1.81}, "method": "Learned potentials made this structure. NEP89 quenched the two films, and PET-MAD relaxed them, and then, with every mass set to 25 u, melted the middle of the stack at 5000 K, held it at 3200 K for 4.5 ps, cooled it to 1400 K in 9 ps and then to 100 K, and relaxed it. r²SCAN at 500 eV (PAW, Γ point, dipole correction) then relaxed it for up to 12 steps, towards 0.12 eV/Å. Atoms tagged 0 stayed where the potentials put them, and those tagged 2 moved as one body. The undoped stacks' and crystalline oxides' values were calculated beforehand in the DFT code, with the same PAW files. A threshold shift is the vacuum step of a blank, which is the same stack with a layer of HfO₂, less this stack's.", "check_against_measurements": "This method missed its check: for six elements, differences between mean shifts were 0.32 V off, where 0.25 was allowed and predicting no change gives 0.44. That supports a large change's direction, and not its size. The other quantities are unchecked. No measured shift was compared for Bi.", "limits": "There is no silicon channel, gate metal or fixed charge, and the layer was put at the interface by hand. The potentials have no explicit long-range electrostatics. PET-MAD's energies favour large dipoles more than r²SCAN's do, so it probably exaggerates differences between layers. The slab's free faces can set its gap. The melt's height is fixed by an assumed volume for each oxide, which the added thickness mostly repeats.", "note": "This is one small glass. Its step scatters from glass to glass by 0.6 to 1.2 V, depending on the layer, so only the mean of many is a prediction. A state's shares are as the DFT code divides it among the atoms, and another division would give other shares.", "zero_of_the_shifts": "The blank only adds HfO₂ to HfO₂, which should shift nothing, yet its vacuum step lies 0.26 ± 0.05 V from that of the stack with no layer, for an unknown cause. So the zero of these shifts is unsure by about that much, and those from the blank were mostly more negative than the measured ones.", "threshold_shift_of_all_cells_V": {"mean": -0.705, "standard_error": 0.06, "cells": 126, "mean_from_the_stack_with_no_layer": -0.448}, "r2SCAN": {"vacuum_step_hafnia_less_silica_eV": -0.89, "slab_gap_eV": 3.706, "highest_filled_state_shares": {"Si": 0.0, "O": 0.8, "Hf": 0.03, "Bi": 0.16, "La": 0.01}, "lowest_empty_state_shares": {"Si": 0.03, "O": 0.46, "Hf": 0.04, "Bi": 0.46, "La": 0.01}, "threshold_shift_V": -1.027, "largest_force_left_eV_per_angstrom": 0.063, "dopants": {"Bi": {"effective_coordination_number": 3.69, "oxygen_bond_angstrom": 2.197, "share_of_its_oxygens_on_Si": 0.17, "share_of_its_oxygens_on_Hf": 0.67}, "La": {"effective_coordination_number": 5.27, "oxygen_bond_angstrom": 2.433, "share_of_its_oxygens_on_Si": 0.36, "share_of_its_oxygens_on_Hf": 0.36}}, "Si_O_Si_bridges": 45, "oxygens_on_one_Si": 6, "O_O_bonds": 0}, "structure_from_the_learned_potentials": {"cell_angstrom": [10.5, 10.5, 30.0], "elements": "Si Si O O Si O Si O O O O O Si O O O Si O O O O Si O O Si O O O O O Si O O O O O O Si O O Si O O O Si O O O O O O Si O Si O O O Si O Si Si O Si Si Si Si Si O Si O Si O O O O Hf O Hf O O Hf O O Hf Hf Hf O Hf Hf O Hf O O O O O O O O Hf Hf O O O Hf Hf O Hf O O O O O Hf O O Hf Hf O O O Hf O O O O O Hf O O O Hf Hf O O O O Hf Hf Hf O O O O Bi Bi La O Bi O Bi O Bi O O La O O O Bi O O O O", "tags": "11101100101010010100111100111001100011101110011100100000011110100000011022212222111112112111122221212221221222112112221111211121112221221121212111111111111111111111", "positions_angstrom": [[7.852, 6.806, 13.065], [10.014, 3.611, 11.809], [9.755, 7.692, 10.153], [8.092, 8.083, 7.957], [0.136, 2.51, 9.246], [6.563, 7.752, 13.478], [3.524, 4.917, 7.982], [3.116, 3.634, 7.038], [1.469, 9.19, 9.724], [4.098, 6.416, 5.49], [4.158, 3.102, 11.489], [0.769, 2.7, 6.061], [0.52, 8.463, 10.844], [2.774, 8.664, 6.46], [2.64, 6.227, 7.623], [7.443, 1.888, 10.07], [5.498, 5.743, 6.123], [0.4, 3.574, 10.435], [1.29, 6.825, 5.535], [4.812, 10.078, 6.054], [3.77, 8.426, 10.57], [4.424, 4.578, 10.792], [0.072, 4.449, 13.031], [3.184, 0.581, 10.803], [6.309, 0.128, 6.249], [5.06, 5.32, 7.629], [3.852, 7.955, 13.124], [3.875, 5.874, 11.631], [3.445, 4.555, 9.521], [6.863, 2.955, 7.692], [2.055, 2.389, 7.017], [5.029, 1.909, 9.29], [0.919, 10.077, 17.256], [10.346, 6.828, 7.876], [1.585, 2.335, 8.576], [8.13, 5.674, 8.97], [0.073, 9.749, 11.76], [7.134, 1.438, 11.635], [7.248, 2.536, 12.783], [6.619, 6.899, 6.066], [9.777, 0.626, 11.429], [10.098, 1.104, 9.893], [7.55, 6.491, 11.481], [3.594, 10.123, 8.49], [2.75, 7.057, 6.229], [8.587, 4.148, 11.176], [6.017, 4.682, 10.455], [5.594, 0.878, 11.642], [6.418, 1.572, 5.489], [9.166, 7.465, 5.635], [8.228, 0.249, 11.779], [3.431, 10.082, 6.883], [10.021, 4.987, 6.124], [7.791, 7.989, 6.349], [2.642, 0.963, 6.519], [6.151, 4.342, 5.515], [6.517, 0.387, 7.834], [3.262, 7.394, 11.724], [9.279, 7.478, 13.317], [2.994, 9.706, 9.903], [4.429, 1.637, 10.767], [9.66, 3.036, 8.044], [7.576, 5.211, 10.497], [9.029, 7.041, 8.796], [10.364, 6.546, 6.265], [6.956, 3.012, 6.059], [6.589, 1.735, 8.719], [8.534, 3.008, 5.662], [9.867, 3.431, 6.47], [10.044, 1.996, 12.306], [5.099, 7.661, 14.166], [7.341, 9.453, 5.796], [5.842, 7.423, 24.504], [8.234, 9.172, 22.497], [3.035, 0.422, 24.452], [6.254, 6.145, 20.409], [5.513, 2.173, 22.694], [9.651, 0.419, 22.983], [5.842, 0.424, 24.505], [2.985, 9.174, 22.495], [1.374, 4.13, 17.978], [1.246, 4.774, 20.094], [0.751, 2.138, 17.648], [4.914, 3.661, 18.864], [5.669, 10.222, 19.439], [6.986, 9.172, 24.082], [1.497, 0.37, 19.613], [7.647, 2.385, 20.496], [4.4, 7.423, 22.978], [9.472, 7.273, 16.357], [2.661, 9.518, 20.401], [6.15, 3.685, 17.218], [6.161, 1.443, 15.376], [5.513, 5.672, 22.692], [2.984, 2.174, 22.496], [0.593, 0.42, 24.508], [2.984, 5.676, 22.496], [9.044, 9.338, 18.446], [8.283, 3.924, 24.457], [9.833, 5.541, 20.205], [1.738, 5.67, 24.083], [5.842, 3.924, 24.506], [0.263, 9.172, 22.695], [9.011, 0.916, 16.667], [6.987, 5.672, 24.083], [1.738, 2.171, 24.083], [3.169, 2.733, 18.268], [6.987, 2.172, 24.083], [0.592, 3.921, 24.511], [3.033, 3.923, 24.451], [3.267, 0.845, 15.948], [4.471, 7.199, 20.913], [8.234, 2.174, 22.498], [8.422, 9.129, 20.406], [8.269, 3.212, 15.689], [3.034, 7.423, 24.454], [9.65, 7.42, 22.983], [4.401, 3.924, 22.979], [5.887, 1.853, 19.025], [2.056, 7.693, 19.883], [9.261, 3.794, 20.896], [2.947, 5.846, 20.293], [0.262, 5.671, 22.696], [6.574, 10.368, 17.6], [8.576, 2.148, 18.764], [9.628, 7.5, 20.882], [0.262, 2.171, 22.698], [2.528, 0.829, 17.738], [4.113, 4.241, 20.722], [4.28, 0.16, 20.863], [0.594, 7.421, 24.508], [1.739, 9.17, 24.082], [9.65, 3.92, 22.984], [6.74, 7.459, 17.057], [8.283, 7.423, 24.457], [8.283, 0.421, 24.455], [9.598, 0.308, 20.663], [10.062, 0.656, 18.604], [4.402, 0.424, 22.98], [7.143, 1.854, 17.153], [5.512, 9.174, 22.692], [5.284, 5.781, 18.789], [8.234, 5.675, 22.498], [3.717, 9.73, 18.543], [7.891, 9.089, 16.393], [4.598, 0.412, 14.47], [4.241, 7.214, 17.068], [6.59, 8.388, 19.934], [8.022, 5.719, 17.216], [2.901, 5.429, 18.201], [0.693, 7.922, 17.632], [7.848, 5.464, 14.016], [10.227, 2.382, 15.453], [10.175, 5.284, 18.244], [6.563, 4.048, 20.334], [0.332, 6.259, 14.466], [8.009, 6.106, 19.359], [5.026, 8.947, 15.222], [7.118, 0.352, 20.644], [6.608, 3.739, 14.416], [1.587, 7.488, 11.719], [0.72, 4.272, 16.041], [1.962, 7.351, 16.071], [4.83, 6.349, 15.038]]}, "structure_after_r2SCAN": {"cell_angstrom": [10.5, 10.5, 30.0], "elements": "Si Si O O Si O Si O O O O O Si O O O Si O O O O Si O O Si O O O O O Si O O O O O O Si O O Si O O O Si O O O O O O Si O Si O O O Si O Si Si O Si Si Si Si Si O Si O Si O O O O Hf O Hf O O Hf O O Hf Hf Hf O Hf Hf O Hf O O O O O O O O Hf Hf O O O Hf Hf O Hf O O O O O Hf O O Hf Hf O O O Hf O O O O O Hf O O O Hf Hf O O O O Hf Hf Hf O O O O Bi Bi La O Bi O Bi O Bi O O La O O O Bi O O O O", "tags": "11101100101010010100111100111001100011101110011100100000011110100000011022212222111112112111122221212221221222112112221111211121112221221121212111111111111111111111", "positions_angstrom": [[7.557, 6.777, 13.029], [9.934, 3.607, 11.771], [9.693, 7.727, 10.138], [8.092, 8.083, 7.957], [0.129, 2.496, 9.238], [6.236, 7.658, 13.473], [3.524, 4.917, 7.982], [3.116, 3.634, 7.038], [1.421, 9.229, 9.674], [4.098, 6.416, 5.49], [4.123, 3.086, 11.48], [0.769, 2.7, 6.061], [0.478, 8.483, 10.785], [2.774, 8.664, 6.46], [2.64, 6.227, 7.623], [7.423, 1.864, 10.081], [5.498, 5.743, 6.123], [0.346, 3.574, 10.416], [1.29, 6.825, 5.535], [4.812, 10.078, 6.054], [3.705, 8.392, 10.512], [4.381, 4.56, 10.775], [-0.035, 4.459, 12.981], [3.155, 0.57, 10.788], [6.309, 0.128, 6.249], [5.06, 5.32, 7.629], [3.589, 7.98, 13.062], [3.839, 5.869, 11.602], [3.399, 4.541, 9.51], [6.863, 2.955, 7.692], [2.055, 2.389, 7.017], [5.022, 1.906, 9.284], [0.212, 10.037, 17.094], [10.346, 6.828, 7.876], [1.585, 2.335, 8.576], [8.13, 5.674, 8.97], [0.061, 9.75, 11.74], [7.102, 1.394, 11.643], [7.246, 2.468, 12.814], [6.619, 6.899, 6.066], [9.739, 0.614, 11.397], [10.082, 1.084, 9.862], [7.363, 6.507, 11.421], [3.594, 10.123, 8.49], [2.75, 7.057, 6.229], [8.506, 4.155, 11.155], [5.964, 4.632, 10.405], [5.555, 0.86, 11.643], [6.418, 1.572, 5.489], [9.166, 7.465, 5.635], [8.2, 0.205, 11.76], [3.431, 10.082, 6.883], [10.021, 4.987, 6.124], [7.791, 7.989, 6.349], [2.642, 0.963, 6.519], [6.151, 4.342, 5.515], [6.517, 0.387, 7.834], [3.149, 7.358, 11.644], [8.946, 7.496, 13.324], [2.956, 9.702, 9.882], [4.407, 1.622, 10.753], [9.66, 3.036, 8.044], [7.506, 5.215, 10.465], [9.029, 7.041, 8.796], [10.364, 6.546, 6.265], [6.956, 3.012, 6.059], [6.589, 1.735, 8.719], [8.534, 3.008, 5.662], [9.867, 3.431, 6.47], [9.976, 1.993, 12.256], [4.767, 7.642, 14.151], [7.341, 9.453, 5.796], [5.093, 7.386, 24.401], [7.485, 9.135, 22.394], [2.286, 0.385, 24.348], [5.558, 6.085, 20.31], [4.764, 2.136, 22.59], [8.902, 0.382, 22.879], [5.092, 0.386, 24.401], [2.236, 9.137, 22.391], [0.729, 4.031, 17.935], [0.546, 4.685, 20.015], [0.058, 2.06, 17.574], [4.196, 3.641, 18.719], [4.963, 10.213, 19.331], [6.237, 9.135, 23.978], [0.788, 0.214, 19.495], [6.93, 2.348, 20.393], [3.651, 7.386, 22.874], [8.833, 7.217, 16.288], [1.979, 9.4, 20.292], [5.396, 3.598, 17.064], [5.612, 1.444, 15.175], [4.764, 5.635, 22.589], [2.235, 2.137, 22.392], [-0.156, 0.382, 24.404], [2.235, 5.639, 22.392], [8.326, 9.316, 18.356], [7.534, 3.887, 24.353], [9.144, 5.503, 20.119], [0.989, 5.633, 23.979], [5.093, 3.887, 24.403], [-0.486, 9.134, 22.591], [8.328, 0.866, 16.582], [6.238, 5.635, 23.979], [0.988, 2.133, 23.979], [2.468, 2.606, 18.186], [6.238, 2.135, 23.979], [-0.157, 3.884, 24.407], [2.284, 3.886, 24.347], [2.728, 0.685, 15.902], [3.744, 7.157, 20.792], [7.485, 2.137, 22.395], [7.688, 9.091, 20.31], [7.685, 3.208, 15.695], [2.285, 7.386, 24.35], [8.901, 7.383, 22.879], [3.652, 3.887, 22.875], [5.184, 1.827, 18.934], [1.322, 7.587, 19.788], [8.53, 3.766, 20.792], [2.221, 5.767, 20.238], [-0.487, 5.634, 22.592], [5.867, 10.37, 17.467], [7.874, 2.102, 18.667], [8.9, 7.471, 20.789], [-0.488, 2.134, 22.594], [1.845, 0.71, 17.63], [3.444, 4.211, 20.624], [3.559, 0.105, 20.747], [-0.155, 7.383, 24.404], [0.99, 9.132, 23.978], [8.901, 3.883, 22.88], [6.134, 7.474, 17.027], [7.534, 7.386, 24.354], [7.534, 0.384, 24.352], [8.874, 0.279, 20.572], [9.351, 0.605, 18.529], [3.652, 0.387, 22.876], [6.448, 1.839, 17.063], [4.763, 9.136, 22.588], [4.7, 5.74, 18.637], [7.485, 5.638, 22.394], [3.032, 9.605, 18.434], [7.226, 9.096, 16.279], [4.037, 0.363, 14.368], [3.641, 7.179, 17.026], [5.867, 8.366, 19.816], [7.382, 5.719, 17.138], [2.335, 5.246, 18.17], [-0.011, 7.914, 17.578], [7.551, 5.386, 13.904], [9.609, 2.279, 15.436], [9.501, 5.213, 18.163], [5.862, 4.013, 20.202], [-0.126, 6.175, 14.511], [7.338, 6.074, 19.283], [4.689, 8.968, 15.147], [6.399, 0.313, 20.547], [6.222, 3.68, 14.23], [1.494, 7.428, 11.571], [0.153, 4.176, 16.002], [1.378, 7.291, 16.118], [4.384, 6.353, 15.006]]}, "run_times": ["melt and quench of 2 cells with the learned potential PET-MAD, 64 runs (164 atoms): 2,636 to 8,797 s each on 4 vCPUs (AMD EPYC, Intel Xeon).", "r²SCAN relaxation, 127 runs (164 atoms): 116 to 1,249 s each on 16 vCPUs (AMD EPYC, Intel Xeon).", "HSE06 single point, 4 runs (164 atoms): 659 to 1,110 s each on 16 vCPUs (Intel Xeon)."]}